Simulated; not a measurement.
{"molecule": "Te(tBu)F", "what": "The cross section and rate for the ionisation of (tert-butyl)fluorotellurium by electrons, with its polarisability, in the gas", "formula": "C4H9FTe", "ligands": {"tBu": "tert-butyl"}, "about": "Each species is calculated as one molecule in vacuum, in its lowest form found. Molecules are chosen to fill series, and some have never been made.", "series": ["The ions of TeFX, in the gas", "The ions of Te(tBu)X, in the gas", "The ions of Te(tBu)₂₋ₙFₙ, in the gas"], "method": {"structure": "The lowest form found of the neutral, a singlet, from starts that the learned potential OrbMol-v2 proposed. It was relaxed in ωB97X-D3(BJ), in PySCF.", "cross_section": "The binary-encounter-Bethe (BEB) model of Kim and Rudd (Phys. Rev. A 50, 3954), a formula with no fitted constant, on the binding and kinetic energies of Hartree–Fock orbitals from PySCF 2.15.1. Those are in def2-TZVP. The level with the largest share (93%) of the orbital that ωB97X-D3(BJ)'s ion lacks is moved to ωB97M-V's vertical ionisation energy, as is any that lies above that, and the others keep Hartree–Fock's energies, which are often too deep. The rates depend strongly on those levels, so they're rougher than the peak. It's the total over all the ions that a collision gives, but leaves out excitation followed by autoionisation. Orbitals of like energies are listed together. Atoms beyond Ne have that basis uncontracted, and SBKJC core potentials, after Huo and Kim (Chem. Phys. Lett. 319, 576). Ionisation from those cores is left out.", "on_G₀W₀'s_levels": "The same sum, on ωB97X-D3(BJ)'s orbitals in that basis, with their binding energies from PySCF's G₀W₀ (density-fitted, by analytic continuation), and with no level moved. Each estimates a band of the photoelectron spectrum, without spin–orbit coupling, though beyond about 20 eV a real band often breaks up into satellites. Levels that DFT puts deeper than 40 eV only keep DFT's energies, and are marked so. A level's make-up is Löwdin's, in the free atoms' orbitals.", "dipole_and_polarisability": "ωB97M-V without its VV10 term, in PySCF, with all electrons in x2c-TZVPPall and diffuse functions. The polarisability is the electronic part alone, from the dipole in small static fields."}, "checks_against_measurements": ["On 13 measured peak cross sections of main-group molecules (etchants, CO2 and halides of Si, Ga, Ge and Sn), BEB on Hartree–Fock's levels is off by a mean of 1.54 Å² (20.6%), and it misses the limits that were set beforehand (20% in values, 50% in their differences, and 85% of those with the right sign). Its mean signed error is -9.8%, and its largest is 3.71 Å². Its differences between related molecules are 38% off, and 10 of the 11 that are clearly not zero have the right sign. On those 13, BEB on G₀W₀'s levels is off by 22.7%, and misses the limits too. On 7 more (alcohols, oxides of nitrogen and C2H2), which are too few to judge, the two are off by 12.5% and 20.6%, or 16.1% and 19.5% with a rough value for SiMe4.", "The rates, and the cross sections away from the peak, aren't checked.", "On 240 measured photoelectron bands up to 20 eV, of 50 small closed-shell molecules with no metal (matched in order), G₀W₀ is off by a mean of 0.24 eV (1.6%) and at most 1.0 eV, which passes the limit of 3% that was set beforehand. On 58 measured first bands of closed shells, many with heavy atoms, G₀W₀ is off by a mean of 0.15 eV (1.3%) and at most 0.5 eV, which passes the limit of 3% that was set beforehand. Radicals' aren't checked.", "On 16 measured polarisabilities (of hydrides, halides, three metallocenes and OsO4), ωB97M-V is off by a mean of 0.31 Å³ (3.6%), which passes the limit of 6% that was set beforehand, as do its trends. It had no case like this one, so this counts as unchecked."], "vertical_ionisation_energy_eV": {"ωB97M-V": 8.17, "PBE0-D3(BJ)": 8.07, "r²SCAN-D4": 8.0, "B2GP-PLYP-D3(BJ)": 8.12, "CCSD(T)": 8.21}, "Hartree–Fock_orbitals_[binding_eV,kinetic_eV,electrons]": [[8.3, 16.8, 2, "moved to the ionisation energy"], [10.5, 26.3, 2], [13.3, 34.1, 4], [14.4, 28.7, 2], [14.9, 28.3, 2], [15.0, 38.0, 2], [15.4, 34.5, 2], [16.3, 50.4, 2], [16.8, 30.2, 2], [16.9, 74.3, 2], [17.0, 47.9, 2], [17.5, 43.6, 2], [20.0, 37.7, 2], [22.7, 26.1, 2], [25.8, 34.8, 4], [30.2, 33.9, 2], [41.6, 102.8, 2], [306.0, 435.9, 8], [714.3, 1013.4, 2]], "BEB_cross_section_Å²": {"10 eV": 0.573, "12 eV": 1.34, "15 eV": 2.65, "20 eV": 5.87, "30 eV": 10.8, "50 eV": 14.9, "70 eV": 15.8, "100 eV": 15.3, "200 eV": 12.2, "500 eV": 7.14, "1000 eV": 4.33}, "its_peak": {"eV": 74, "Å²": 15.8}, "BEB_rate_coefficient_for_Maxwellian_electrons_m³_per_s": {"kT = 2 eV": {"value": 7e-16, "with_the_methods'_highest_and_lowest_ionisation_energies": [6.8e-16, 7.7e-16]}, "kT = 3 eV": {"value": 4.3e-15, "with_the_methods'_highest_and_lowest_ionisation_energies": [4.2e-15, 4.6e-15]}, "kT = 5 eV": {"value": 2.3e-14, "with_the_methods'_highest_and_lowest_ionisation_energies": [2.3e-14, 2.4e-14]}, "kT = 10 eV": {"value": 1.1e-13, "with_the_methods'_highest_and_lowest_ionisation_energies": [1.1e-13, 1.1e-13]}}, "on_G₀W₀'s_levels": {"G₀W₀_levels_[binding_eV,kinetic_eV,electrons,make-up]": [[8.1, 19.9, 2, "90% Te 5p"], [10.2, 29.6, 2, "38% C 2p, 37% Te 5p"], [12.4, 34.9, 4, "73% C 2p, 24% H 1s"], [13.5, 30.5, 2, "56% C 2p, 40% H 1s"], [13.9, 43.5, 2, "44% C 2p, 27% H 1s"], [13.9, 45.4, 2, "32% F 2p, 30% C 2p"], [14.1, 67.5, 2, "70% F 2p"], [14.5, 42.6, 2, "35% C 2p, 31% F 2p"], [14.5, 60.8, 2, "64% F 2p"], [15.5, 30.0, 2, "64% C 2p, 23% H 1s"], [15.6, 26.4, 2, "67% C 2p, 27% H 1s"], [16.0, 33.7, 2, "50% C 2p"], [18.0, 36.9, 2, "33% C 2p, 24% C 2s"], [20.3, 24.4, 2, "52% Te 5s, 20% C 2p"], [22.7, 35.6, 4, "48% C 2s, 32% H 1s"], [25.9, 34.4, 2, "64% C 2s"], [35.3, 102.5, 2, "90% F 2s"], [280.0, 435.5, 8, "99% C 1s", "DFT's"], [672.7, 1012.9, 2, "100% F 1s", "DFT's"]], "BEB_cross_section_Å²": {"10 eV": 0.557, "12 eV": 1.35, "15 eV": 3.03, "20 eV": 6.89, "30 eV": 12.5, "50 eV": 16.8, "70 eV": 17.7, "100 eV": 17.1, "200 eV": 13.5, "500 eV": 7.87, "1000 eV": 4.76}, "its_peak": {"eV": 72, "Å²": 17.7}, "BEB_rate_coefficient_for_Maxwellian_electrons_m³_per_s": {"kT = 2 eV": 7.5e-16, "kT = 3 eV": 4.8e-15, "kT = 5 eV": 2.7e-14, "kT = 10 eV": 1.3e-13}, "agreement": "Its first level, at 8.11 eV, is 1% below ωB97M-V's vertical ionisation energy. Its peak is 12% above that on Hartree–Fock's levels, and its rate at kT = 3 eV is 11% above theirs."}, "in_ωB97M-V": {"dipole_moment_D": 2.85, "mean_polarisability_Å³": 13.6}, "atoms_in_ωB97X-D3(BJ)_Å": "Te 0.000 0.000 0.000; C -0.538 -0.702 -2.875; C -1.184 0.141 -1.775; C -2.551 -0.419 -1.369; C -1.284 1.607 -2.197; H -0.493 -1.765 -2.592; H -1.127 -0.615 -3.805; H 0.485 -0.358 -3.087; H -3.011 0.173 -0.560; H -3.235 -0.385 -2.234; H -2.482 -1.470 -1.043; H -1.871 1.687 -3.129; H -0.286 2.032 -2.387; H -1.776 2.216 -1.424; F 1.561 0.769 -0.819", "run_times": ["ωB97X-D3(BJ) relaxations of a neutral species, with its vibrations, and its single points in four functionals and with spin–orbit coupling, and its ions at that structure, its Hartree–Fock orbitals and its dipole in small fields, in PySCF (15 atoms): 524 s on 8 vCPUs (AMD EPYC).", "ωB97X-D3(BJ) single points of a neutral and its cation, with the neutral's Hartree–Fock orbitals and G0W0 levels, in PySCF (15 atoms): 70 s on 8 vCPUs (AMD EPYC)."]}